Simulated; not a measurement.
{"formula": "Tl2InPuBr6", "space_group": "P2_1/c", "property": "orbital make-up of the electronic states", "method": {"name": "r²SCAN+U (U = 1 eV on Pu), with Löwdin's projections of the states", "program": "dft", "known_error": "We haven't tested it with a U on an f shell, and without a U another choice of orbitals often changes a share by 10 to 60% of itself, and typically moves a centre by 0.1 eV, or by 0.3 for an early metal's d and 0.7 for a metal's p."}, "notes": ["The DFT code projects the states on free atoms' orbitals, made orthogonal by Löwdin's method, and our own script averages over energy, so counts and shares are approximate.", "A shell's centre is the mean energy of the middle 80% of its filled states, over all its element's atoms, and its marks are the means around their 10% and 90% points. Its count includes its share of the bonds, so a formally empty shell has one too.", "Energies are from the valence-band top, and states are counted down to −12 eV, or −17 for Tl 6s, Tl 6p, In 5s, In 5p, Pu 6d and Br 4p. A shell may have gaps between its marks, so its centre is a mean and needn't be a level. Weight in a distant band can pull a mark far out, and the centre too.", "The U lowers the filled states of the shell that it acts on and raises the empty ones, so these figures depend on its size.", "In reality the 5f states of Pu are much changed by spin–orbit coupling and by correlation, which are left out, so their figures are only a rough guide.", "The shares of the highest filled and the lowest empty state are means over any states that are degenerate with them. Those within 0.3 eV can differ, since a flatter band nearby can outweigh that state.", "The rest of the states lies in shells that aren't named, such as most elements' outer s, or in no orbital, as between the atoms. Most metals' empty p shells aren't projected on, so their neighbours' counts and shares take in part of that weight.", "The d shell of Pu is wide enough to take in part of the neighbours' states, so its weight in the filled states can be too high.", "These states are calculated without spin–orbit coupling, which would split Br 4p, In 5p and Tl 6p.", "The remaining notes are on the crystal's structure and ground state.", "r²SCAN+U can choose the wrong magnetic order, or give one to a crystal that really has none."], "caution": "The crystal's structure or ground state is in some doubt; see the notes after the results.", "values": {"filled_shells": {"Tl 6s": {"electrons_per_atom": 2.0, "centre_eV": -4.13, "lower_mark_eV": -5.2, "upper_mark_eV": -1.3}, "Tl 6p": {"electrons_per_atom": 0.7, "centre_eV": null, "lower_mark_eV": null, "upper_mark_eV": -1.8}, "In 5s": {"electrons_per_atom": 1.9, "centre_eV": -2.37, "lower_mark_eV": -4.4, "upper_mark_eV": -0.3}, "In 5p": {"electrons_per_atom": 0.8, "centre_eV": null, "lower_mark_eV": null, "upper_mark_eV": -1.9}, "Pu 6d": {"electrons_per_atom": 1.9, "centre_eV": null, "lower_mark_eV": null, "upper_mark_eV": -1.8}, "Pu 5f": {"electrons_per_atom": 5.3, "centre_eV": -0.87, "lower_mark_eV": -2.2, "upper_mark_eV": -0.3}, "Br 4p": {"electrons_per_atom": 5.3, "centre_eV": -2.3, "lower_mark_eV": -3.6, "upper_mark_eV": -1.3}}, "shares_within_0.3_eV_of_the_valence_band_top_percent": {"Br 4p": 40, "Pu 5f": 27, "In 5s": 27, "Pu 6d": 1, "Tl 6p": 1, "Tl 6s": 1, "the rest": 2}, "shares_within_0.3_eV_of_the_conduction_band_bottom_percent": {"Pu 5f": 91, "Br 4p": 6, "In 5p": 1, "the rest": 1}, "shares_of_the_highest_filled_state_percent": {"Br 4p": 47, "In 5s": 30, "Pu 5f": 20, "Tl 6p": 1, "Tl 6s": 1, "the rest": 1}, "shares_of_the_lowest_empty_state_percent": {"Pu 5f": 92, "Br 4p": 4, "In 5p": 2, "the rest": 1}, "other_spins_edge_below_the_valence_band_top_eV": 0.27, "other_spins_edge_above_the_conduction_band_bottom_eV": 1.39, "top_and_bottom_have_opposite_spins": false}, "structure": {"cell": {"a": 7.656, "b": 8.658, "c": 12.963, "beta": 120.94}, "sites": [["Tl", "4e", 0.1956, 0.0926, 0.7371], ["In", "2a", 0, 0, 0], ["Pu", "2d", 0.5, 0, 0.5], ["Br", "4e", 0.1379, 0.1647, 0.451], ["Br", "4e", 0.2678, 0.7148, 0.422], ["Br", "4e", 0.4117, 0.0617, 0.2597]], "relaxed_in": "r²SCAN+U (U = 1 eV on Pu)", "starting_structure": "a calculated one from the Alexandria database"}, "ground_state": {"method": "r²SCAN+U", "program": "dft", "energy_above_hull_meV_per_atom": 32, "magnetic_order": "ferromagnetic", "kind_of_order_is_decided_in_this_method": false}, "notes_on_the_results": {"notes": ["Part of Tl 6p lies far down, among the s bands, which pull its lower mark down to −14.5 eV, and can pull its centre too, which comes out at −4.19 eV, so neither is given as a value.", "Part of In 5p lies far down, among the s bands, which pull its lower mark down to −14.5 eV, and can pull its centre too, which comes out at −4.45 eV, so neither is given as a value.", "Part of Pu 6d lies far down, among the s bands, which pull its lower mark down to −14.6 eV, and can pull its centre too, which comes out at −4.93 eV, so neither is given as a value.", "The remaining notes are on the crystal's structure and ground state.", "The ground state's moments on plutonium are the spins alone, without the orbital moments that spin–orbit coupling brings. The real moments on plutonium, and their order, may be quite different, or they may vanish.", "The magnetic order is undecided, since the lowest states are too close to rank with confidence. The spins lie 7.7 Å or more apart and hardly couple, so they would be paramagnetic at all but the lowest temperatures.", "The electrons with a U may settle in several states, and this is the lowest that a search found in this cell."]}, "run_times": {"this_property": ["r²SCAN+U single point with density of states (20 atoms, 36 k-points, 280-point k-mesh for the density of states, spin-polarised): 2.9 min on 16 vCPUs (Intel Xeon)."]}}